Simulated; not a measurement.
{"formula": "Sc4IrPd2Zn", "space_group": "R-3m", "property": "Mössbauer parameters", "of": {"nucleus": "193Ir"}, "method": {"name": "r²SCAN", "program": "dft", "known_error": "These runs use's own PAW data, which differ from the ground state's."}, "notes": ["Spin–orbit coupling is left out, which can move the gradients at and beside Ir. In our tests it moved some heavy elements' by next to nothing, and Bi's in Bi₂Se₃ by over half."], "structure": {"cell": {"a": 4.634, "c": 22.843}, "sites": [["Sc", "6c", 0, 0, 0.1212], ["Sc", "6c", 0, 0, 0.3719], ["Ir", "3a", 0, 0, 0], ["Pd", "6c", 0, 0, 0.2485], ["Zn", "3b", 0, 0, 0.5]], "relaxed_in": "r²SCAN", "starting_structure": "a calculated one from the Alexandria database"}, "values": {"sites": {"Ir": {"isomer_shift_mm_per_s": 2.02, "quadrupole_splitting_mm_per_s": 0.35, "Vzz_1e21_V_per_m2": 2.26, "asymmetry": 0, "Vzz_axis": "along c (towards a neighbouring Sc)"}}}, "ground_state": {"method": "r²SCAN", "program": "dft", "energy_above_hull_meV_per_atom": 4, "magnetic_order": "none"}, "notes_on_the_results": {"notes": ["The parameters are for atoms at rest. Velocities are for the γ ray of 73 keV. The splitting has the sign of eQVzz, for the ground level's tabulated quadrupole moment Q of +751 mb (Stone, IAEA, INDC(NDS)-0833, 2021).", "By Löwdin's projections in the DFT code, Ir's d orbitals hold 8.17 electrons, and dxy + dx²−y² − (dxz + dyz)/2 − dz² is +0.02, with z along the axis of Vzz. These counts move charge from anions to cations, so they compare only between sites with like neighbours, and to about 0.03 electron. A positive imbalance makes Vzz more positive, but uneven p orbitals, which aren't counted, often outweigh it.", "The isomer shift is against Ir metal, from the density at the nucleus by a straight line that is fitted to the measured shifts of 7 sites. So few sites make the known error itself unsure, and five of them are complex ions, which we calculated in salts of our own choice."]}, "run_times": {"this_property": ["r²SCAN single point with electric field gradients (8 atoms, 2,916 k-points): 77 s on 4 vCPUs (Intel Xeon).", "r²SCAN single point with electric field gradients on a coarser k-mesh as a check (8 atoms, 1,372 k-points): 66 s on 4 vCPUs (Intel Xeon).", "r²SCAN single point (8 atoms, 784 k-points): 25 s on 4 vCPUs (AMD EPYC).", "Together these used 11 vCPU-minutes."]}}